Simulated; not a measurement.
{"formula": "Ba3CuPtO6", "space_group": "C2/c", "property": "electronic permittivity and Born charges", "method": {"name": "HSE06 perturbation theory, with the ions held, on the structure from r²SCAN, in its magnetic order", "program": "dft", "known_error": "In our tests of HSE06 on 15 magnetic insulators, beside four in which it gave no value or didn't finish, the electronic permittivity was typically 6% from the measured one, and no crystal's mean error was much over 10%, except in two compounds of Eu, whose values were 20 and 51% too high."}, "notes": ["The indices and the reflectance, at normal incidence, hold well below the gap and above the vibrations, and the polarisability is by Clausius and Mossotti's relation. A single permittivity is a mean over directions, and the single index and the reflectance follow from the mean electronic permittivity. The principal indices are listed lowest first, and the birefringence is their spread.", "Tensors have x along a and y in the plane of a and b, and a Born tensor is that of the atom at its site's listed position, with a row for each direction of the field. An element's sites are numbered in the structure's order.", "The structure's stability wasn't tested in HSE06.", "The values leave out spin–orbit coupling.", "The remaining notes are on the crystal's structure and ground state.", "r²SCAN can choose the wrong magnetic order, or give one to a crystal that really has none."], "caution": "Some of these results are doubtful; see the notes after them.", "structure": {"cell": {"a": 9.676, "b": 10.235, "c": 6.987, "beta": 93.34}, "sites": [["Ba", "4e", 0, 0.1, 0.25], ["Ba", "8f", 0.1822, 0.4246, 0.3781], ["Cu", "4e", 0, 0.6967, 0.25], ["Pt", "4c", 0.25, 0.25, 0], ["O", "8f", 0.0586, 0.3301, 0.0255], ["O", "8f", 0.1495, 0.0791, 0.9257], ["O", "8f", 0.2041, 0.312, 0.7251]], "relaxed_in": "r²SCAN", "starting_structure": "a guess, made by putting other elements into another crystal's structure, and relaxing or resizing it with learned potentials"}, "values": {"electronic_permittivity": 4.48, "refractive_index": 2.12, "principal_refractive_indices": [2.047, 2.076, 2.223], "birefringence": 0.175, "reflectance_below_the_gap": 0.128, "electronic_polarisability_Å3_per_formula_unit": 22.1, "electronic_permittivity_tensor": [[4.66, 0, 0.36], [0, 4.31, 0], [0.36, 0, 4.47]], "born_charges_e": [{"site": "Ba1", "mean": 2.9, "tensor": [[3.16, 0, -0.36], [0, 2.86, 0], [-0.33, 0, 2.68]]}, {"site": "Ba2", "mean": 2.86, "tensor": [[2.44, 0.18, -0.26], [0.34, 3.08, 0.37], [-0.28, 0.29, 3.07]]}, {"site": "Cu", "mean": 1.77, "tensor": [[2.63, 0, 0.93], [0, 0.59, 0], [0.94, 0, 2.08]]}, {"site": "Pt", "mean": 2.54, "tensor": [[2.77, -0.33, 0.86], [-0.03, 2.6, -0.22], [0.88, -0.3, 2.24]]}, {"site": "O1", "mean": -2.1, "tensor": [[-2.74, 0.65, -0.06], [0.55, -1.58, -0.13], [-0.07, -0.04, -1.98]]}, {"site": "O2", "mean": -2.28, "tensor": [[-2.01, -0.54, -0.1], [-0.59, -2.92, -0.25], [-0.14, -0.38, -1.91]]}, {"site": "O3", "mean": -2.09, "tensor": [[-1.97, 0.28, -0.29], [0.05, -1.61, 0.5], [-0.26, 0.5, -2.69]]}]}, "ground_state": {"method": "r²SCAN", "program": "dft", "energy_above_hull_meV_per_atom": 0, "magnetic_order": "antiferromagnetic"}, "notes_on_the_results": {"notes": ["Where the gap without exact exchange is narrow or closed, as it is here, HSE06's electronic permittivity can be far off.", "The remaining notes are on the crystal's structure and ground state.", "Without a U, the gap in r²SCAN of a compound with moments on an open d shell can be several times too narrow."]}, "run_times": {"this_property": ["HSE06 single point (22 atoms, 30 k-points, spin-polarised): 68 s on 16 vCPUs (AMD EPYC).", "HSE06 DFPT permittivity and Born charges with their ground state (22 atoms, 30 k-points, further k-points of its own for the field's response, spin-polarised): 12 min on 32 vCPUs (AMD EPYC).", "Together these used 6.6 vCPU-hours."]}}